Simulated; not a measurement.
{"formula": "GaP", "space_group": "F-43m", "property": "the band gap in the modified Becke–Johnson potential, a semilocal stand-in for a hybrid", "method": {"name": "the mBJ potential, starting from the crystal as relaxed in r²SCAN", "program": "VASP 6.6.1", "run_in": "mBJ", "in_general": "Tran and Blaha's potential (2009) is made for gaps. It is self-consistent on the ground state's structure and magnetic order, without spin–orbit coupling. In our tests against measured gaps, it erred by 0.2 eV without bias for 29 common s–p semiconductors, where r²SCAN was 0.55 too low. mBJ averaged 0.7 too low for wide-gap insulators, 0.4 for empty d shells and 1.3 for copper(I). Open d shells can be far off. VASP gives the potential and its levels, and our own scripts find the band edges.", "caveats": ["The authors of mBJ fitted its two parameters to the measured band gaps of 23 solids, and this crystal may have been among them."]}, "structure": {"cell": {"a": 5.451}, "sites": [["Ga", "4a", 0, 0, 0], ["P", "4c", 0.25, 0.25, 0.25]], "relaxed_in": "r²SCAN", "starting_structure": "a measured one from the Crystallography Open Database"}, "values": {"band_gap_in_mBJ_in_eV": 2.28, "excess_of_the_least_direct_gap_over_the_band_gap_in_mBJ_in_eV": 0.68}, "notes_on_the_results": {"notes": ["Band gap in mBJ, by VASP, on the structure that r²SCAN gave: 2.28 eV, indirect, from Γ to a point near k = (0.85, 0, 0). The least direct gap is 2.96 eV, at Γ. Here k is in the reciprocal axes of the conventional cell.", "The potential's strength c, which follows from the cell's mean of |∇ρ|/ρ, is 1.22. Becke and Johnson's own potential has c = 1.", "Band gap in r²SCAN itself, by our DFT code in the ground state: 1.84 eV, indirect, from Γ to a point near k = (0.85, 0, 0)."]}, "run_times": {"this_calculation": ["VASP, mBJ ground state and band-edge search (2 atoms, 6×6×6 k-mesh): 28 s on 16 vCPUs (AMD EPYC)."]}}